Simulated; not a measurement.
{"formula": "CsCO", "space_group": "I4/mmm", "property": "relaxed structure and formation energy", "method": {"name": "r²SCAN", "program": "dft", "known_error": "On oxides and halides in our tests, it missed measured formation enthalpies by 0.07 eV per atom and volumes by 1% on average. Its competing phases and elements may have used any of our builds. Put on one zero, their energies agreed within 0.13 meV per atom in nine of ten, but about one magnetic run in fifty ended in another state."}, "notes": ["A learned potential took the relaxation's first steps, and DFT finished it. No distortion of lower symmetry was looked for, except any that an order of spins or orbitals brings, so the crystal may be unstable against one.", "The hull is built from a list of measured and predicted phases of these elements, in the same method. Most of those were relaxed by a learned potential and then loosely by DFT, which in a few left the potential's cell as it was.", "The formation energy is relative to bcc Cs, graphite and O₂ molecules.", "Our list of phases has no other structure of this formula, so none was compared.", "The gap in r²SCAN is typically 20 to 30% too narrow, by our tests."], "caution": "Some of these results are doubtful; see the notes after them.", "structure": {"cell": {"a": 4.371, "c": 13.509}, "sites": [["Cs", "4e", 0, 0, 0.1383], ["C", "4e", 0, 0, 0.4543], ["O", "4e", 0, 0, 0.3586]], "relaxed_in": "r²SCAN", "before_relaxation": {"source": "a calculated one from the Materials Cloud three-dimensional crystals database, as copied in the data set Massive Atomic Diversity", "space_group": "I4/mmm", "cell": {"a": 4.307, "c": 13.347}, "sites": [["Cs", "4e", 0, 0, 0.1371], ["C", "4e", 0, 0, 0.4534], ["O", "4e", 0, 0, 0.3564]]}}, "values": {"formation_energy_eV_per_atom": -0.937, "energy_above_hull_meV_per_atom": 338, "cohesive_energy_eV_per_atom": 4.65, "band_gap_eV": 2.98, "gap_is_direct": false, "least_direct_gap_eV": 2.99, "density_g_per_cm3": 4.14, "volume_Å3_per_atom": 21.51, "magnetic_order": "none", "dimensions_of_bonding": 3, "is_polar": false, "nearest_neighbours_Å": {"C–C": 1.24, "C–O": 1.29, "Cs–O": 2.98}, "neighbours": {"Cs": "5 O (1 at 2.98 and 4 at 3.09 Å) and 4 C at 3.33 Å [4 more C at 3.97 Å]", "C": "1 C at 1.24 Å, 1 O at 1.29 Å (C–C–O 180°) and 4 Cs at 3.33 Å", "O": "1 C at 1.29 Å and 5 Cs (1 at 2.98 and 4 at 3.09 Å)"}, "shortest_distances_of_other_pairs_Å": {"Cs–Cs": 3.74}, "lowest_mixture_of_other_formulas": [{"formula": "Cs2CO3", "space_group": "P2_1/c", "share_of_atoms": 0.667, "formation_energy_eV_per_atom": -1.882, "structure_is_from": "the Materials Project"}, {"formula": "CsC8", "space_group": "Fddd", "share_of_atoms": 0.25, "formation_energy_eV_per_atom": -0.08, "structure_is_by_analogy": true}, {"formula": "Cs", "share_of_atoms": 0.083}], "energy_above_that_mixture_meV_per_atom": 338}, "notes_on_the_results": {"notes": ["In a separate calculation of its elastic constants at 0 K, a strain lowered the structure's energy, so it came out mechanically unstable. These values are for it undistorted.", "No moments survive from a start with parallel spins.", "The band gap is indirect, from a point near k = (0.33, 0, 0) to Γ. The least direct gap lies at Γ. Here k is in the reciprocal axes of the conventional cell."]}, "run_times": {"relaxation_and_ground_state": ["r²SCAN single point, 2 runs (6 atoms): 6 s (288 k-points) and 7 s (64 k-points, spin-polarised) on 4 vCPUs (AMD EPYC).", "r²SCAN relaxation (6 atoms, 64 k-points, 5 steps): 8 s on 4 vCPUs (AMD EPYC).", "r²SCAN single point with band energies, 2 runs (6 atoms, 64 k-points): 5 s (bands at 17 k-points) and 6 s (bands at 55 k-points) on 4 vCPUs (AMD EPYC).", "Together these used 2.1 vCPU-minutes."]}}